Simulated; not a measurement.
{"formula": "SrSc2O4", "space_group": "Pnma", "property": "point defect", "of": {"defect": "interstitial Sc"}, "method": {"name": "DD-RSH-CAM supercell at one k-point, with the atoms held where r²SCAN left them after a search in PBEsol, and corrected for its size", "program": "VASP 6.6.1, with our DFT code for the band gap and the permittivities, and pydefect 0.10.1 for the correction"}, "notes": ["Charges from +3 to −1 were calculated, in a supercell of 84 atoms whose images lie 9.6 Å apart. There, at one mean-value k-point, away from Γ, VASP relaxed 17 defect structures with PBEsol, and then, with r²SCAN, the best at each charge that the defect held. A relaxation stops, often at its first step in the second functional, once it is predicted to gain under 4 meV more in the first or 8 meV in the second, and that gain is counted. One that runs out of steps may have up to 50 meV left. The size correction (after Kumagai and Oba) uses a static permittivity of 16 to 21 by axis.", "Where Sc has a partly filled d or f shell, its levels are less sure, since its structures and spins come from semilocal functionals, and a hybrid too can misplace such a shell.", "Each charge's spin was chosen at a k-point that splits degenerate levels, and in PBEsol unless another came close there, so a higher one may be the true one. Only its likeliest places were calculated, so a lower one may have been missed. Only the nearest neighbours are listed, so longer bonds may be left out.", "In our tests on nine oxides of Zn, Cd or main-group metals, DD-RSH-CAM's gap was always wider than the measured one, by 0.7 eV on average. So this gap may be too wide, and levels may lie nearer one edge or both than is given.", "The remaining notes are on the crystal's structure and ground state.", "The gap in r²SCAN is typically 20 to 30% too narrow, by our tests."], "caution": "Some of these results are doubtful; see the notes after them.", "structure": {"cell": {"a": 9.696, "b": 3.186, "c": 11.295}, "sites": [["Sr", "4c", 0.2447, 0.25, 0.1537], ["Sc", "4c", 0.0697, 0.25, 0.39], ["Sc", "4c", 0.0787, 0.25, 0.8939], ["O", "4c", 0.0745, 0.25, 0.5737], ["O", "4c", 0.2925, 0.25, 0.8403], ["O", "4c", 0.3835, 0.25, 0.5205], ["O", "4c", 0.4782, 0.25, 0.2834]], "relaxed_in": "r²SCAN", "starting_structure": "a calculated one from the Alexandria database"}, "values": {"host_band_gap_eV": 6.53, "stable_charges": null, "transition_levels": [{"charges": "+3/+2", "above_valence_band_eV": 4.71, "below_conduction_band_eV": 1.83}, {"charges": "+2/0", "above_valence_band_eV": null, "below_conduction_band_eV": null}]}, "ground_state": {"method": "r²SCAN", "program": "our DFT code", "energy_above_hull_meV_per_atom": 0, "magnetic_order": "none"}, "notes_on_the_results": {"notes": ["VASP then ran DD-RSH-CAM on five of the defect's structures and on the perfect cell, with the atoms held. Those are the states that were stable in r²SCAN or might become so, with any other spin that lay lowest in PBEsol but that neither of the two could hold, and the hybrid hasn't tested any other charge. The valence-band top is the perfect cell's highest level, moved by r²SCAN's step from its k-point to the true top, and the gap of 6.5 eV is DD-RSH-CAM's by our DFT code. DD-RSH-CAM's share of exact exchange falls from 100% at short range to 24% at long range, which is the inverse of the crystal's electronic permittivity, and is half way between at 0.3 Å.", "At a charge of +1 it was run only without spin, between two states that have spin. So a lower state there may have been missed, and the level that skips it isn't settled.", "As the Fermi level rises through the gap, the defect's charge seems to go from +3 to +2, then 0. (+3/+2) lies 4.71 eV above the valence-band top and 1.83 eV below the conduction-band bottom. (+2/0) isn't settled, and came out 5.81 eV above the valence-band top and 0.72 eV below the conduction-band bottom. It takes more than one electron at once (negative U), and there the charge +1 lies 0.15 eV higher. No negative state was found to be stable in the gap.", "Counting from the valence-band top, the study from r²SCAN's energies, in HSE06's gap of 5.2 eV, has (+3/+2) at 3.70 eV; (+2/+1) at 4.59 eV; (+1/0) at 4.68 eV. That puts (+3/+2) 1.45 eV, (+2/+1) 0.57 eV and (+1/0) 0.48 eV below HSE06's conduction-band bottom.", "At a charge of +3, it has 5 O at 1.90 to 2.23 Å. At a charge of +2, with one unpaired electron and 90% of the atoms' spin on two Sc, it has 5 O at 1.93 to 2.31 Å, and one Sc atom has moved 0.8 Å away from it. At a charge of 0, with three unpaired electrons and 82% of the atoms' spin on four Sc, it has 4 O at 1.93 to 2.05 Å, and one Sc atom has moved 1.0 Å away from it.", "The remaining notes are on the crystal's structure and ground state.", "Only estimates put some other structures of this formula higher, so one may still be lower. They rest partly on a stored DFT result in ABINIT's r²SCAN, shifted by a fit to the scale of our DFT code's r²SCAN, and partly on a structure that a learned potential relaxed, and DFT didn't."], "on_the_method": {"known_error": "This sort of defect wasn't checked systematically, but donors' levels deeper than 0.1 eV were 0.4 eV from measured ones on average, and anion vacancies' 0.2 eV."}}, "run_times": {"this_property": ["Our DFT code, r²SCAN DFPT permittivity and Born charges with their ground state (28 atoms, 24 k-points, further k-points of its own for the field's response): 25 s on 16 vCPUs (AMD EPYC).", "Our DFT code, RPA@r²SCAN dielectric matrix at one q-point with its ground state (28 atoms, 3 k-points, 1,456 empty bands, 150 eV screening cutoff): 47 s on 16 vCPUs (AMD EPYC).", "Our DFT code, DD-RSH-CAM single point (28 atoms, 24 k-points): 2.1 min on 16 vCPUs (AMD EPYC).", "Our DFT code, DD-RSH-CAM's screened stand-in single point with band energies (28 atoms, 24 k-points, bands at 1 k-point): 2.5 min on 16 vCPUs (AMD EPYC).", "Our DFT code, r²SCAN single point (28 atoms, 24 k-points): 12 s on 4 vCPUs (AMD EPYC).", "Our DFT code, HSE06 single point with band energies (28 atoms, 24 k-points, bands at 1 k-point): 1.9 min on 16 vCPUs (AMD EPYC).", "Our DFT code, r²SCAN single point with band energies (28 atoms, 81 k-points, bands at 4 k-points): 7 s on 16 vCPUs (AMD EPYC).", "Our DFT code, r²SCAN DFPT Γ-point phonons, permittivity and Born charges with their ground state (28 atoms, 24 k-points, further k-points of its own for the field's response): 60 s on 16 vCPUs (AMD EPYC).", "pydefect, finite-size charge corrections, 22 runs: 2 to 4 s each on 4 vCPUs (AMD EPYC), summing to 59 s.", "Its runs, timed or not, include those on the perfect crystal, and the semilocal search for the defect's structures."]}}